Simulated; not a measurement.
{"formula": "Sr3Ti2VO8", "space_group": "P-3m1", "property": "Bader charges", "method": {"name": "r²SCAN+U (U = 1.4 eV on Ti and 1 eV on V), with Bader's analysis of the density", "program": "our DFT code", "known_error": "In our tests on over 100 crystals, our DFT code's and VASP's mean charges of an element differed by 0.01 e in the median, and by about 0.3 e at most, in perchlorates, where our DFT code's match a calculation with all the electrons."}, "notes": ["Sites are numbered by element in the order of the structure's list, and are given only where an element's atoms differ by 0.05 e or more.", "A Bader charge is not an oxidation state: in a salt it's usually smaller, and in an alloy it also counts how the atoms share the space.", "Our own script averages the atoms' charges, and gives any maximum of the density on a bond between two like atoms of a non-metal or metalloid to those atoms.", "The remaining notes are on the crystal's structure and ground state.", "In our tests on oxides, the gap in r²SCAN with a U missed measured ones by 0.5 eV on average, and was about as often too wide as too narrow.", "r²SCAN+U can choose the wrong magnetic order, or give one to a crystal that really has none."], "caution": "The crystal's structure or ground state is in some doubt; see the notes after the results.", "values": {"mean_charges_e": {"Sr": 1.62, "Ti": 2.19, "V": 1.6, "O": -1.36}, "charges_of_unlike_sites_e": {"Sr1": 1.67, "Sr2": 1.6}, "mean_basin_volumes_Å3": {"Sr": 17.1, "Ti": 8.0, "V": 9.3, "O": 15.2}}, "structure": {"cell": {"a": 5.649, "c": 7.18}, "sites": [["Sr", "1a", 0, 0, 0], ["Sr", "2d", "1/3", "2/3", 0.3624], ["Ti", "2d", "1/3", "2/3", 0.7946], ["V", "1b", 0, 0, 0.5], ["O", "2d", "1/3", "2/3", 0.0425], ["O", "6i", 0.1656, 0.8344, 0.6847]], "relaxed_in": "r²SCAN+U (U = 1.4 eV on Ti and 1 eV on V)", "starting_structure": "a calculated one from the Alexandria database"}, "ground_state": {"method": "r²SCAN+U", "program": "our DFT code", "energy_above_hull_meV_per_atom": 92, "magnetic_order": "antiferromagnetic"}, "notes_on_the_results": {"notes": ["The remaining notes are on the crystal's structure and ground state.", "The lowest calculated mixture of competing phases rests on the fitted energy of V, with which that metal's compounds are usually off by 0.1 eV for each of its atoms, and seldom by over 0.3. Alloys and other metal-rich compounds of V are left out in r²SCAN+U, and one of them might lower the mixture."]}, "run_times": {"this_property": ["Our DFT code, r²SCAN+U single point with Bader charges (28 atoms, 144 k-points, spin-polarised): 47 s on 16 vCPUs (AMD EPYC)."]}}